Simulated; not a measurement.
{"formula": "TaON", "space_group": "C2/m", "property": "point defect", "of": {"defect": "Nd on Ta's site", "site": ["Ta", "4i", 0.1023, 0, 0.2078]}, "method": {"name": "r²SCAN supercell at one k-point, searched from several starting structures in PBEsol, corrected for its size, and set against HSE06's band edges, with the 4f electrons of Nd held in the core, as many as Nd³⁺ has", "program": "VASP 6.6.1, with our DFT code for the band edges and the permittivity, and pydefect 0.10.1 for the correction", "known_error": "This sort of defect wasn't checked systematically, but donors' levels deeper than 0.1 eV were 0.4 eV from measured ones on average, and anion vacancies' 0.6 eV; any level at which the 4f shell of Nd gains or loses an electron is missing, and so is any charge that needs one; formation energies were 0.5 eV off for Schottky and Frenkel pairs, nearly all in halides, and a like calculation of neutral oxygen vacancies was 0.8 eV off."}, "notes": ["The 4f electrons of Nd are held in the core, so any band edge, level or trapping that they would bring is left out.", "N₂ and O₂ are taken as no richer than at 1000 K and 1 bar, and all else is at 0 K.", "The remaining notes are on the crystal's structure and ground state.", "A real form can lie above another if it is made at high pressure or temperature. DFT can also misrank two forms, as r²SCAN puts rutile above anatase, and hcp Co above bcc.", "The gap in r²SCAN is typically 20 to 30% too narrow, by our tests."], "values": {"host_band_gap_eV": 3.38, "stable_charges": [1, 0, -2], "transition_levels": [{"charges": "+1/0", "above_valence_band_eV": 1.1, "below_conduction_band_eV": 2.28}, {"charges": "0/-2", "above_valence_band_eV": 1.58, "below_conduction_band_eV": 1.8}], "formation_energy_with_fermi_level_at_valence_band_top_eV": {"+2": 4.83, "+1": 4.42, "0": 5.52, "-1": 7.58, "-2": 8.68}, "formation_energy_with_fermi_level_in_mid_gap_eV": 5.3, "growth_for_these_energies": {"favours_the_defect": "most", "chemical_potentials_from_elements_at_0_K_eV": {"Nd": -4.57, "Ta": -1.69}, "in_equilibrium_with": ["N₂ gas at 1000 K and 1 bar", "solid TaN from the Materials Project", "solid NdTa₃O₉ from the Materials Project"]}, "unpaired_electrons_outside_4f_shells": {"+1": 1, "0": 0, "-2": 0}}, "structure": {"cell": {"a": 13.063, "b": 3.857, "c": 6.722, "beta": 107.68}, "sites": [["Ta", "4i", 0.1023, 0, 0.2078], ["Ta", "4i", 0.1885, 0, 0.8049], ["O", "4i", 0.1403, 0, 0.5065], ["O", "4i", 0.3649, 0, 0.7892], ["N", "4i", 0.0543, 0, 0.863], ["N", "4i", 0.2586, 0, 0.1476]], "relaxed_in": "r²SCAN", "starting_structure": "a measured one from the Crystallography Open Database"}, "ground_state": {"method": "r²SCAN", "program": "our DFT code", "energy_above_hull_meV_per_atom": 42, "magnetic_order": "none"}, "notes_on_the_results": {"notes": ["Charges from +2 to −2 were calculated, in a supercell of 72 atoms whose images lie 9.7 Å apart. There, at one mean-value k-point, away from Γ, VASP relaxed 14 defect structures with PBEsol, and then, with r²SCAN, the best at each charge that the defect held. A relaxation stops, often at its first step in the second functional, once it is predicted to gain under 4 meV more in the first or 8 meV in the second, and that gain is counted. One that runs out of steps may have up to 50 meV left. The size correction (after Kumagai and Oba) uses a static permittivity of 31 to 41 by axis. Of two sites it is on the one that is lowest at a charge of −2, by 0.31 eV in PBEsol. Its other charges were started only there, and on another site its levels may differ.", "Aligned by the mean electrostatic potential, HSE06's valence-band top lies 0.51 eV below r²SCAN's, and its conduction-band bottom 0.24 eV above r²SCAN's, whose gap is 2.63 eV with the supercell's settings. These values leave out spin–orbit coupling, which hardly changes the ground state's gap. Unless it is said below, a deep level stays put while those edges move, so its depth changes by that edge's shift.", "The level (0/−2) takes more than one electron at once (negative U), and there the charge −1 lies 0.48 eV higher.", "At a charge of −2, it has 3 O at 2.14 to 2.21 Å and 3 N at 2.22 to 2.55 Å, where Ta had 3 O at 1.92 to 1.97 Å and 3 N at 1.95 to 2.21 Å. At a charge of 0, it has 3 O at 2.16 to 2.27 Å and 3 N at 2.42 to 2.64 Å, where Ta had 3 O at 1.92 to 1.97 Å and 3 N at 1.95 to 2.21 Å, and lies 0.4 Å off the site, and one N atom has moved 0.9 Å away from the defect's site. At a charge of +1, with one unpaired electron and 51% of the atoms' spin on one N, it has 3 O at 2.16 to 2.27 Å and 3 N at 2.43 to 2.67 Å, where Ta had 3 O at 1.92 to 1.97 Å and 3 N at 1.95 to 2.21 Å, and lies 0.5 Å off the site, and one N atom has moved 1.1 Å away from the defect's site.", "At a charge of −1 the defect can capture a hole from the valence-band top, which frees 2.06 eV. Its luminescence isn't settled, since with the atoms held the charge of 0 didn't stay on the defect, so these numbers are only for information. The atoms then move, by 6.9 amu^½ Å in mass-weighted distance, and give 1.66 eV to phonons, so the emission peaks at 0.39 eV. Of that relaxation, 0.16 eV is the correction for the cell's size, mostly for the ions' polarisation beyond it. The motion and its forces are only those within the cell. By the forces that set off that motion, the phonons' mean energy is 16 meV, and so the Huang–Rhys factor is 105. That makes the band 0.38 eV wide at half its height in the cold, and 0.70 eV at 300 K. The two states' parabolas cross 0.02 eV up, which is the classical barrier to capture without light. Any error in HSE06's gap passes into these energies. This capture is at the level (0/−1), 2.06 eV above the valence-band top and 1.32 eV below the conduction-band bottom. That isn't among the levels above, since the state at a charge of −1 misses being stable by 0.48 eV where it comes nearest. In that state, with one unpaired electron and 69% of the atoms' spin on two N, it has 3 O at 2.15 to 2.24 Å and 3 N at 2.26 to 2.50 Å, where Ta had 3 O at 1.92 to 1.97 Å and 3 N at 1.95 to 2.21 Å.", "At a charge of +2, where it isn't stable, the last carriers may be the band's own, which only so small a cell holds near the defect. This Nd has no valence electron left to give once the defect's charge is −2, so at 0 the further holes are on the host's atoms, some of which may have formed a new bond. Only the nearest neighbours are listed, so longer bonds may be left out. In such a compound of Ta, HSE06's gap may be too wide as well as too narrow, and the levels' depths err with it. The edges' error also passes into the formation energies of charged states, and of those with a shallow or localised carrier.", "The remaining notes are on the crystal's structure and ground state.", "The crystal lies 42 meV per atom above another structure of this formula, a measured one (COD 1525454) in space group P2_1/c."]}, "run_times": {"this_property": ["Our DFT code, r²SCAN single point (12 atoms, 72 k-points): 8 s on 4 vCPUs (AMD EPYC).", "Our DFT code, HSE06 single point with band energies (12 atoms, 72 k-points, bands at 7 k-points): 78 s on 16 vCPUs (AMD EPYC).", "Our DFT code, r²SCAN single point with band energies (12 atoms, 135 k-points, bands at 4 k-points): 10 s on 4 vCPUs (AMD EPYC).", "Our DFT code, r²SCAN DFPT Γ-point phonons, permittivity and Born charges with their ground state (12 atoms, 96 k-points, further k-points of its own for the field's response): 35 s on 16 vCPUs (AMD EPYC).", "pydefect, finite-size charge corrections, 23 runs: 2 to 4 s each on 4 vCPUs, summing to 59 s.", "Its runs, timed or not, include those on the perfect crystal, and any on an element, but not those behind its hull of competing phases."]}}